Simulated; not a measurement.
{"formula": "In3Al5O12", "space_group": "Ia-3d", "property": "orbital make-up of the electronic states", "method": {"name": "r²SCAN, with Löwdin's projections of the states", "program": "our DFT code", "known_error": "In our tests on 61 crystals, our DFT code and VASP agreed within 0.05 eV on a centre and 1 point on a share nine times in ten, but another choice of orbitals often changes a share by 10 to 60% of itself, and typically moves a centre by 0.1 eV, or by 0.3 for an early metal's d and 0.7 for a metal's p."}, "notes": ["Our DFT code projects the states on free atoms' orbitals, made orthogonal by Löwdin's method, and our own script averages over energy, so counts and shares are approximate.", "A shell's centre is the mean energy of the middle 80% of its filled states, over all its element's atoms, and its marks are the means around their 10% and 90% points. Its count includes its share of the bonds, so a formally empty shell has one too.", "What a shell has below the lowest energy that is counted, as in the 2s bands of N, O and F, is left out, so its count can be short.", "Energies are from the valence-band top, and states are counted down to −12 eV, or −17 for In 5s. A shell may have gaps between its marks, so its centre is a mean and needn't be a level. Weight in a distant band can pull a mark far out, and the centre too.", "The shares of the highest filled and the lowest empty state are means over any states that are degenerate with them. Those within 0.3 eV can differ, since a flatter band nearby can outweigh that state.", "These states are calculated without spin–orbit coupling, which would split In 5p.", "The remaining notes are on the crystal's structure and ground state.", "The gap in r²SCAN is typically 20 to 30% too narrow, by our tests."], "caution": "Some of these results are doubtful; see the notes after them.", "structure": {"cell": {"a": 11.834}, "sites": [["In", "24c", 0.125, 0, 0.25], ["Al", "16a", 0, 0, 0], ["Al", "24d", 0.375, 0, 0.25], ["O", "96h", 0.0287, 0.0521, 0.6499]], "relaxed_in": "r²SCAN", "starting_structure": "a calculated one from the Alexandria database"}, "values": {"filled_shells": {"In 5s": {"electrons_per_atom": 0.5, "centre_eV": -4.74, "lower_mark_eV": -5.5, "upper_mark_eV": -2.8}, "In 5p": {"electrons_per_atom": 0.7, "centre_eV": -3.01, "lower_mark_eV": -4.5, "upper_mark_eV": -1.2}, "Al 3p": {"electrons_per_atom": 0.7, "centre_eV": -3.38, "lower_mark_eV": -5.1, "upper_mark_eV": -1.4}, "O 2p": {"electrons_per_atom": 5.1, "centre_eV": -2.21, "lower_mark_eV": -4.9, "upper_mark_eV": -0.4}}, "shares_within_0.3_eV_of_the_valence_band_top_percent": {"O 2p": 97, "the rest": 2}, "shares_within_0.3_eV_of_the_conduction_band_bottom_percent": {"In 5s": 44, "O 2p": 12, "In 5p": 2, "Al 3p": 1, "the rest": 41}, "shares_of_the_highest_filled_state_percent": {"O 2p": 97, "the rest": 2}, "shares_of_the_lowest_empty_state_percent": {"In 5s": 47, "O 2p": 8, "the rest": 45}}, "ground_state": {"method": "r²SCAN", "program": "our DFT code", "energy_above_hull_meV_per_atom": 48, "magnetic_order": "none"}, "notes_on_the_results": {"notes": ["The rest of the states lies in shells that aren't named, such as most elements' outer s, or in no orbital, as between the atoms. At the conduction-band bottom it is so large that the named shells are a poor description."]}, "run_times": {"this_property": ["Our DFT code, r²SCAN single point with density of states (80 atoms, 3×3×3 k-mesh, 7×7×7 k-mesh for the density of states): 82 s on 16 vCPUs (AMD EPYC)."]}}